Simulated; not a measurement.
{"formula": "Tl3HoEr2Te6", "space_group": "C2/m", "property": "refractive index and optical absorption", "method": {"name": "r²SCAN+rVV10 by independent particles, moved to HSE06's gap, without excitons, local fields, phonons or spin–orbit coupling", "program": "our DFT code", "known_error": "We have no test with 4f electrons held in the core, and in our tests on 54 other crystals with direct gaps over 1.2 eV, it missed the refractive index measured below the gap by 3% on average."}, "notes": ["The onsets share the error of HSE06's gap. In our tests on six semiconductors with 4f electrons in the core, HSE06's gap was narrower than the measured one, mostly an edge of absorption, by 0.35 eV on average and by up to 0.6.", "Coordinates of k are in the reciprocal axes of the conventional cell.", "The remaining notes are on the crystal's structure and ground state.", "Ho and Er are calculated as trivalent, with their 4f electrons held in the core, so those moments and levels are left out. Their PAW files are pslibrary's, regenerated with an added f projector that was set by agreement with VASP.", "Without spin–orbit coupling, a narrow gap in r²SCAN+rVV10 of a compound of Sb, Te, Hg or Tl can be too wide as well as too narrow.", "With spin–orbit coupling a gap in r²SCAN+rVV10 is usually too narrow, so it needn't be nearer the real one than the gap without.", "The ground state's values with spin–orbit coupling are our DFT code's without it, plus the changes that VASP finds in r²SCAN, since our DFT code can't add it with our PAW files that hold 4f electrons in the core."], "caution": "Some of these results are doubtful; see the notes after them.", "structure": {"cell": {"a": 7.576, "b": 13.123, "c": 8.477, "beta": 107.33}, "sites": [["Tl", "2a", 0, 0, 0], ["Tl", "4g", 0, 0.3337, 0], ["Ho", "2d", 0, 0.5, 0.5], ["Er", "4h", 0, 0.1667, 0.5], ["Te", "4i", 0.2367, 0, 0.7132], ["Te", "8j", 0.2383, 0.3328, 0.7135]], "relaxed_in": "r²SCAN+rVV10", "starting_structure": "a calculated one from the Alexandria database"}, "values": {"refractive_index_at_long_wavelengths": 3.01, "electronic_permittivity": 9.04, "refractive_index_at_589_nm": 3.48, "refractive_index_at_589_nm_by_polarisation": {"along b": 3.45, "along a": 3.45, "perpendicular to the ab plane": 3.54}, "birefringence_at_long_wavelengths": 0.086, "birefringence_at_589_nm": 0.088, "abbe_number": null, "onset_of_direct_absorption_at_1_per_μm_eV": 2.41, "onset_above_band_gap_eV": 1.45, "onset_of_direct_absorption_at_10_per_μm_eV": 2.9, "direct_absorption_at_589_nm_per_μm": 0.045, "efficiency_of_an_ideal_solar_cell_0.5_μm_thick_by_direct_absorption_percent": 4.7}, "ground_state": {"method": "r²SCAN+rVV10", "program": "our DFT code", "energy_above_hull_meV_per_atom": 0, "magnetic_order_without_4f_moments": "none"}, "notes_on_the_results": {"notes": ["Every transition is moved up by 0.21 eV, which makes the least direct gap 1.53 eV, as in HSE06. The band gap in HSE06 is 0.96 eV, and without phonons nothing is absorbed between the two.", "The transition across r²SCAN+rVV10's least direct gap, at a point near k = (0, 0.1, 0.5), is forbidden or nearly so: its Kane energy 2|p|²/m is under 0.01 eV. The first transition at that point whose mean Kane energy is 1 eV or more lies 1.39 eV higher.", "Direct absorption that is under 1 per μm, but can still matter in a thick piece, begins at the least direct gap of 1.53 eV.", "The polarisations' onsets lie close together: their spread, from where one reaches 1 per μm to where all do, is 0.03 eV.", "Up to 9 eV, the mean ε₂, smoothed by 0.1 eV, has peaks of 15 at 3.2 eV, 20 at 4.2 eV and 3.5 at 7.6 eV.", "Light of 589 nm lies above the direct gap, so the index there is the real part of a complex one, which we haven't tested and which can change fast with the wavelength. The mean index rises by 0.5623 from 656 to 486 nm, for an Abbe number of 4.4, which doesn't count, since the crystal absorbs at or near those wavelengths.", "Sunlight (AM1.5G) offers 50.4 mA/cm² above the band gap of 0.96 eV, of which a film 500 nm thick on a mirror, with no reflection at its front, absorbs 8.2 by direct transitions. With only the radiative loss of a perfect absorber with that gap, a film's efficiency would be 4.7%. With so indirect a gap a real film also absorbs with a phonon's help, as silicon does, and could be far more efficient.", "If p, d or f levels of Tl and Te form a band edge, spin–orbit coupling mixes them, which can brighten a weak or forbidden transition, though not one that parity forbids. The 4f electrons of Ho and Er are held in the core, so every transition from or to them is missing, and the real crystal can absorb light below these onsets.", "Spin–orbit coupling, which is left out, narrows the least direct gap by an estimated 0.26 eV, and may move the onsets by as much. The absorption at 589 nm could then be much stronger.", "The remaining notes are on the crystal's structure and ground state.", "The ground state's band edges weren't searched for again with spin–orbit coupling, so its gap with that may be too wide."]}, "run_times": {"this_property": ["Our DFT code, HSE06 single point with band energies (12 atoms, 36 k-points, bands at 7 k-points): 11 min on 16 vCPUs (Intel Xeon).", "Our DFT code, r²SCAN+rVV10 single point with independent-particle optics (12 atoms, 100 k-points, 169 bands, k·p interpolation between the k-points): 1.7 min on 16 vCPUs (Intel Xeon).", "Our DFT code, r²SCAN+rVV10 single point with independent-particle optics (12 atoms, 100 k-points, 1 k-point for the optics, 36 empty bands): 51 s on 16 vCPUs (Intel Xeon).", "Together these used 3.7 vCPU-hours."]}}